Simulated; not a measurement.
{"formula": "MgS", "space_group": "R3m", "property": "point defect", "of": {"defect": "O on S's site", "site": ["S", "3a", 0, 0, 0.5282]}, "method": {"name": "r²SCAN supercell at one k-point, searched from several starting structures in PBEsol, corrected for its size, and set against HSE06's band edges", "program": "VASP 6.6.1, with our DFT code for the band edges and the permittivity, and pydefect 0.10.1 for the correction"}, "notes": ["Aligned by the mean electrostatic potential, HSE06's valence-band top lies 0.44 eV below r²SCAN's, and its conduction-band bottom 0.04 eV below r²SCAN's, whose gap is 4.13 eV with the supercell's settings. Unless it is said below, a deep level stays put while those edges move, so its depth changes by that edge's shift.", "O₂ is taken as no richer than at 1000 K and 1 bar, and all else is at 0 K.", "The remaining notes are on the crystal's structure and ground state.", "The gap in r²SCAN is typically 20 to 30% too narrow, by our tests."], "caution": "Some of these results are doubtful; see the notes after them.", "structure": {"cell": {"a": 4.019, "c": 29.198}, "sites": [["Mg", "3a", 0, 0, 0], ["Mg", "3a", 0, 0, 0.2217], ["Mg", "3a", 0, 0, 0.4442], ["S", "3a", 0, 0, 0.084], ["S", "3a", 0, 0, 0.306], ["S", "3a", 0, 0, 0.5282]], "relaxed_in": "r²SCAN", "starting_structure": "a calculated one from the Alexandria database"}, "values": {"host_band_gap_eV": 4.53, "stable_charges": [0], "transition_levels": [], "formation_energy_with_fermi_level_at_valence_band_top_eV": {"0": 1.06, "-1": 5.99}, "formation_energy_with_fermi_level_in_mid_gap_eV": 1.06, "growth_for_these_energies": {"favours_the_defect": "most", "chemical_potentials_from_elements_at_0_K_eV": {"O": -2.68, "S": -0.04}, "in_equilibrium_with": ["solid MgO from the Materials Project"]}}, "ground_state": {"method": "r²SCAN", "program": "our DFT code", "energy_above_hull_meV_per_atom": 26, "magnetic_order": "none"}, "notes_on_the_results": {"notes": ["Charges from +2 to −2 were calculated, in a supercell of 48 atoms whose images lie 10.6 Å apart. There, at one mean-value k-point, away from Γ, VASP relaxed 19 defect structures with PBEsol, and then, with r²SCAN, the best at each charge that the defect held. A relaxation stops, often at its first step in the second functional, once it is predicted to gain under 4 meV more in the first or 8 meV in the second, and that gain is counted. One that runs out of steps may have up to 50 meV left. The size correction (after Kumagai and Oba) uses a static permittivity of 6.2 to 6.5 by axis. Of three sites it is on the one that is lowest at a charge of 0, by 0.00 and 0.07 eV in PBEsol. Its other charges were started only there, and on another site its levels may differ.", "No negative state was found to be stable in the gap (though the crossing (0/−1) lies only 0.39 eV inside the conduction band).", "At a charge of 0, it has 4 Mg at 2.08 Å, where S had 4 Mg at 2.45 Å. At a charge of +1 the defect has the localised hole. 63% of its orbital is on one S, with 14% in all on two more S nearby. The first S's 4 bonds to Mg, of 2.46 to 2.49 Å, lengthen by between 0.10 and 0.21 Å.", "The following capture's numbers are only for information, and aren't settled, since the energy of one of its two charges isn't. At a charge of +1 the defect can capture an electron from the conduction-band bottom, which frees 4.23 eV. The atoms then move, by 2.2 amu^½ Å in mass-weighted distance, and give 0.59 eV to phonons, so the emission peaks at 3.64 eV. Of that relaxation, 0.17 eV is the correction for the cell's size, mostly for the ions' polarisation beyond it. The motion and its forces are only those within the cell. By the forces that set off that motion, the phonons' mean energy is 37 meV, and so the Huang–Rhys factor is 16. That makes the band 0.35 eV wide at half its height in the cold, and 0.44 eV at 300 K. The two states' parabolas cross 5.6 eV up, which is the classical barrier to capture without light. Any error in HSE06's gap passes into these energies.", "A hole traps itself beside it by 0.30 eV, and in the perfect crystal by 0.32 eV, so the defect hardly binds it, and the energy and levels at a charge of +1 aren't counted.", "These numbers aren't settled, and are only for information. With the Fermi level at the valence-band top, the formation energy came out at 1.77 eV at a charge of +2 and 0.77 eV at +1. A localised carrier's energy is from an orbital of the distorted cell without it, and moves with its band edge from r²SCAN to HSE06. Counted from the valence-band top, the runs put the level (+1/0) at 0.30 eV.", "With the Fermi level at the valence-band top, the formation energy is 11.48 eV at a charge of −2. By these runs that charge is never stable, and in a larger cell the defect may not keep it.", "At a charge of −1, where it isn't stable, the last carriers may be the band's own, which only so small a cell holds near the defect. An electron that might trap itself beside it wasn't sought. Only the nearest neighbours are listed, so longer bonds may be left out. HSE06 often makes so wide a gap too narrow, by a few tenths of an eV or, in the widest, by over 2 eV, so levels may lie further from one edge or both than is given, and one just inside the true gap may be missed. The edges' error also passes into the formation energies of charged states, and of those with a shallow or localised carrier.", "The remaining notes are on the crystal's structure and ground state.", "The crystal lies 26 meV per atom above another structure of this formula, a measured one (COD 9008672) in space group Fm-3m."], "on_the_method": {"known_error": "This sort of defect wasn't checked systematically, but donors' levels deeper than 0.1 eV were 0.4 eV from measured ones on average, and anion vacancies' 0.6 eV; formation energies were 0.5 eV off for Schottky and Frenkel pairs, nearly all in halides, and a like calculation of neutral oxygen vacancies was 0.8 eV off."}}, "run_times": {"this_property": ["Our DFT code, r²SCAN single point (6 atoms, 100 k-points): 4 s on 4 vCPUs (AMD EPYC).", "Our DFT code, HSE06 single point with band energies (6 atoms, 49 k-points, bands at 1 k-point): 17 s on 16 vCPUs (AMD EPYC).", "Our DFT code, r²SCAN single point with band energies (6 atoms, 147 k-points, bands at 4 k-points): 5 s on 4 vCPUs (AMD EPYC).", "Our DFT code, r²SCAN DFPT Γ-point phonons, permittivity and Born charges with their ground state (6 atoms, 100 k-points, further k-points of its own for the field's response): 11 s on 16 vCPUs (AMD EPYC).", "pydefect, finite-size charge corrections, 23 runs: 2 to 4 s each on 4 vCPUs (AMD EPYC), summing to 57 s.", "Its runs, timed or not, include those on the perfect crystal, and any on an element, but not those behind its hull of competing phases."]}}